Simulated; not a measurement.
{"formula": "K2BiF8", "space_group": "C2/m", "property": "band gap", "method": {"name": "HSE06, without phonons or spin–orbit coupling, but for the values that name the coupling", "program": "dft", "known_error": "We have no test on such magnets, and in our tests on 44 magnetic insulators of 3d metals HSE06 missed the measured gap by 0.7 eV on average."}, "notes": ["That is with the moments along c, and is only an estimate, since a magnet's band edges may be other states in the two methods.", "The remaining notes are on the crystal's structure and ground state.", "r²SCAN can choose the wrong magnetic order, or give one to a crystal that really has none."], "caution": "The crystal's structure or ground state is in some doubt; see the notes after the results.", "values": {"band_gap_eV": 3.84, "gap_type": "direct", "valence_top_at": "Γ", "conduction_bottom_at": "Γ", "least_direct_gap_eV": 3.84, "band_gap_with_spin_orbit_eV": 3.84, "sizes_of_the_largest_moments_within_atomic_spheres_μB": {"F": 0.48}}, "structure": {"cell": {"a": 10.71, "b": 7.914, "c": 4.905, "beta": 104.67}, "sites": [["K", "4i", 0.3332, 0, 0.5723], ["Bi", "2a", 0, 0, 0], ["F", "4i", 0.1145, 0, 0.7369], ["F", "4i", 0.4351, 0, 0.1142], ["F", "8j", 0.1172, 0.1742, 0.2318]], "relaxed_in": "r²SCAN", "starting_structure": "a calculated one from the Alexandria database"}, "ground_state": {"method": "r²SCAN", "program": "dft", "energy_above_hull_meV_per_atom": 76, "band_gap_eV": 2.28, "band_gap_with_spin_orbit_eV": 2.29, "magnetic_order": "ferromagnetic", "kind_of_order_is_decided_in_this_method": false}, "notes_on_the_results": {"notes": ["Both edges belong to the minority spin.", "Spin–orbit coupling doesn't change the gap in r²SCAN on this structure, and so is taken not to change HSE06's.", "The remaining notes are on the crystal's structure and ground state.", "The magnetic order is undecided, since the lowest states are too close to rank with confidence."]}, "run_times": {"this_property": ["HSE06 single point with band energies (11 atoms, 36 k-points, bands at 6 k-points, spin-polarised): 31 s on 16 vCPUs (Intel Xeon)."]}}